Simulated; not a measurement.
{"formula": "Sc4CBiSb", "space_group": "Cmcm", "property": "electric field gradients and quadrupole couplings", "method": {"name": "r²SCAN", "program": "dft", "known_error": "In our tests on 74 crystals, none a known magnet or with a U, 83 quadrupole couplings lay typically 10% from the measured ones, but small ones can be far off, and in four salts with nearly degenerate d orbitals Fe's Mössbauer splittings were mostly 1.6 to 3 times too large."}, "notes": ["The gradients are for atoms at rest. Vzz is the tensor's principal value of largest size. A coupling is the size of eQVzz/h, for the isotope's tabulated quadrupole moment Q (Stone, IAEA, INDC(NDS)-0833, 2021, and for Bi arXiv:2503.19488). A site's number counts its element's sites in the structure's order. The gradients are calculated with harder PAW data than usual, which can change the gradients at elements other than Bi by about a tenth.", "Spin–orbit coupling is left out, which can move the gradients at and beside Bi and Sb. In our tests it moved some heavy elements' by next to nothing, and Bi's in Bi₂Se₃ by over half.", "The gradients are those of the magnetic state, whose order, uneven filling of the orbitals or slight distortion can give a site a gradient or an asymmetry that the structure's symmetry forbids. Where it makes a site's atoms differ, the largest is given. An NQR line leaves out the hyperfine field of that order, which would split it."], "caution": "Some of these results are doubtful; see the notes after them.", "values": {"sites": {"Sc1": {"Vzz_1e21_V_per_m2": -6.1, "asymmetry": 0.01, "isotope": "45Sc", "quadrupole_coupling_size_MHz": 32.5, "highest_NQR_line_MHz": 6.96}, "Sc2": {"Vzz_1e21_V_per_m2": -5.98, "asymmetry": 0.01, "isotope": "45Sc", "quadrupole_coupling_size_MHz": 31.8, "highest_NQR_line_MHz": 6.82}, "Sc3": {"Vzz_1e21_V_per_m2": -11.8, "asymmetry": 0.13, "isotope": "45Sc", "quadrupole_coupling_size_MHz": 63.0, "highest_NQR_line_MHz": 13.5}, "C": {"Vzz_1e21_V_per_m2": 0.37, "asymmetry": 0.01}, "Bi": {"Vzz_1e21_V_per_m2": -10.4, "asymmetry": 0.09, "Vzz_axis": "along b (towards a neighbouring Sc)", "isotope": "209Bi", "quadrupole_coupling_size_MHz": 106, "highest_NQR_line_MHz": 17.7}, "Sb": {"Vzz_1e21_V_per_m2": -5.51, "asymmetry": 0.07, "isotope": "121Sb", "quadrupole_coupling_size_MHz": 72.4, "highest_NQR_line_MHz": 21.7}}}, "structure": {"cell": {"a": 6.325, "b": 14.975, "c": 6.326}, "sites": [["Sc", "4c", 0, 0.0966, 0.25], ["Sc", "4c", 0, 0.4001, 0.25], ["Sc", "8d", 0.25, 0.25, 0], ["C", "4c", 0, 0.2489, 0.25], ["Bi", "4c", 0, 0.6023, 0.25], ["Sb", "4c", 0, 0.8938, 0.25]], "relaxed_in": "r²SCAN", "starting_structure": "a calculated one from the Alexandria database"}, "ground_state": {"method": "r²SCAN", "program": "dft", "energy_above_hull_meV_per_atom": 2, "magnetic_order": "ferromagnetic", "kind_of_order_is_decided_in_this_method": false}, "notes_on_the_results": {"notes": ["By Löwdin's projections, Bi's p orbital along the axis of Vzz holds 1.38 electrons, and the two across it 1.35 each on average. These counts move charge from anions to cations, so they compare only between sites with like neighbours, and to about 0.03 electron. In our tests an imbalance of under 0.2 electron followed the gradient poorly.", "At Sc1, Sc2, Sc3, C and Sb, a coarser mesh of k-points may change the gradient by up to a quarter, or by 0.04 × 10²¹ V/m² where it is small.", "The remaining notes are on the crystal's structure and ground state.", "The magnetic order is undecided, since the lowest states are too close to rank with confidence. DFT often gives a metal weak moments that the real one lacks, so this one's may not be real."]}, "run_times": {"this_property": ["r²SCAN single point with electric field gradients, 2 runs (14 atoms, spin-polarised, 800 eV cutoff): 90 s (288 k-points) and 3.0 min (600 k-points) on 16 vCPUs (AMD EPYC).", "r²SCAN single point (14 atoms, 288 k-points, spin-polarised): 48 s on 16 vCPUs (AMD EPYC).", "Together these used 84 vCPU-minutes."]}}